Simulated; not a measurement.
{"material": "amorphous C₇₆H₂₄ at 2.646 g/cm³", "family": "covalent amorphous films", "design": {"base": "C", "second": "H", "second_percent": 24, "third": null, "third_percent": 0, "fourth": null, "fourth_percent": 0, "packing": 90}, "nominal_atomic_percent": {"C": 76.0, "H": 24.0}, "method": "One cell of this glass, which learned potentials quenched from the melt and DFT then relaxed. One cell's values scatter about the glass's. Springs hindered gas molecules from forming while it was hot, and where there is Si they also hinder any O from bonding to C or H. The density is an input. So fast a quench leaves far more dangling bonds than a real film has, and the composition may really crystallise or unmix. VASP then calculated the cells in r²SCAN+rVV10 at one k-point, without spin. A cell counts as relaxed if no force is over 0.15 eV/Å. A learned potential proposes how the ions follow a strain or a field, and directions in which it slides are pinned. That can leave one cell's modulus a fifth too high. The moduli are Voigt's averages, an upper bound. Neighbours are counted within 0.4 Å of the sum of their covalent radii but not across four-membered rings, and their means are over the atoms other than hydrogen. The mean bond length averages each kind of bond's median, and leaves out bonds to hydrogen. The formation energy is from the elements' crystals and molecules, whose runs had their own cutoff and k-meshes, with no correction. The electrons' responses are plain r²SCAN's. The spectrum is of independent electrons on a finer mesh, with the empty bands raised by HSE06's shift. The index is at 633 nm, from ε∞ in a finite field, with that spectrum's dispersion. A defect's absorption can pull a cell's index below √ε∞.", "check_against_measurements": {"summary": "Against measurements on deposited films, at their measured densities, this method's mean error, and its root-mean-square error in a change, were: Young's modulus 15% high and 31% (9 cases, and 4 with no value); index 31% high and 76% (10 cases, and 7 with no value); dielectric constant κ 4% low and 23% (13 cases, and 1 with no value). Over amorphous materials of all sorts, they were 1% high and 2% for 50 bond lengths, and 1% high and 13% for 53 coordination numbers. The index did no better than predicting no change. No formation energy or thermal conductivity was compared.", "properties": {"Young's modulus": {"bar": "missed, with an error in a change of 31%, against a bar of 22% and 143% for predicting no change", "least_change_taken_as_resolved": "37%"}, "dielectric constant κ": {"bar": "missed, with an error in a change of 23%, against a bar of 15% and 40% for predicting no change", "least_change_taken_as_resolved": "27%"}, "mean bond length": {"bar": "missed, with an error in a change of 2.7% among films, against a bar of 2% and 22% for predicting no change", "least_change_taken_as_resolved": "4%"}, "mean coordination number": {"bar": "missed, with an error in a change of 13% (15% among films), against a bar of 10% and 69% for predicting no change", "least_change_taken_as_resolved": "17%"}}, "failed": {"refractive index": "an error in a change of 76%, against a bar of 3.5% and 18% for predicting no change"}}, "atoms_in_the_cell": {"C": 89, "H": 28}, "density_g_per_cm3": 2.646, "youngs_modulus_gpa": 450.742, "mean_coordination": 3.596, "mean_bond_length_angstrom": 1.484, "formation_energy_ev_per_atom": 0.4, "pressure_gpa": 23.793, "bulk_modulus_gpa": 292.121, "shear_modulus_gpa": 181.337, "hse06_gap_between_levels_at_gamma_ev": 0.735, "failures": ["It gave no response to a field. Its ε∞ was very uneven or far too large, as a level in the gap can make it, and is left out."], "structure_from_the_learned_potential": {"cubic_cell_side_angstrom": 8.83, "positions_angstrom": {"C": [[2.082, 1.727, 6.732], [6.876, 5.062, 5.243], [1.669, 0.86, 3.325], [5.943, 8.01, 3.155], [1.538, 2.95, 1.454], [6.283, 3.701, 2.964], [7.071, 0.028, 3.458], [8.001, 0.849, 7.589], [3.782, 6.42, 3.02], [3.486, 0.303, 8.466], [6.236, 1.609, 1.875], [0.77, 4.019, 1.099], [0.054, 4.677, 2.033], [7.627, 3.426, 3.698], [7.739, 6.997, 6.16], [8.453, 8.408, 7.846], [7.829, 1.445, 6.246], [5.773, 5.011, 3.191], [1.084, 6.486, 7.188], [4.861, 8.501, 2.397], [8.771, 4.33, 3.443], [8.662, 0.614, 5.198], [7.861, 3.532, 7.523], [3.739, 4.083, 4.391], [7.037, 0.902, 0.898], [2.251, 7.13, 7.87], [7.806, 6.594, 2.902], [5.45, 7.978, 7.541], [4.594, 8.248, 8.593], [2.319, 3.122, 2.606], [3.663, 8.371, 4.58], [2.866, 1.815, 2.939], [8.195, 2.111, 3.258], [2.964, 2.201, 5.825], [2.305, 4.423, 6.407], [2.637, 5.22, 0.42], [1.485, 7.629, 4.802], [0.313, 5.648, 8.185], [3.805, 7.567, 1.991], [4.935, 3.633, 6.548], [7.482, 8.455, 1.163], [1.688, 1.885, 0.397], [1.792, 6.293, 4.782], [6.7, 7.835, 5.502], [5.835, 7.123, 4.341], [5.248, 6.007, 0.965], [3.64, 1.461, 1.711], [5.851, 3.982, 5.38], [7.624, 8.596, 4.681], [1.7, 5.59, 6.037], [8.108, 2.94, 6.169], [0.843, 8.484, 5.847], [1.817, 0.335, 6.714], [6.926, 1.389, 3.164], [7.277, 1.51, 8.557], [7.231, 7.832, 2.411], [7.27, 3.591, 5.133], [2.979, 6.521, 8.8], [8.078, 4.966, 7.39], [6.634, 2.786, 8.168], [6.643, 5.91, 3.947], [3.401, 3.555, 5.767], [8.198, 7.781, 0.217], [7.543, 5.661, 6.336], [2.372, 5.717, 3.406], [8.327, 5.896, 1.719], [5.926, 8.684, 6.478], [2.263, 8.426, 3.891], [6.146, 1.297, 6.218], [6.135, 3.065, 1.68], [1.761, 2.47, 7.847], [0.489, 1.508, 4.129], [2.664, 4.216, 3.401], [4.736, 5.447, 2.283], [5.525, 2.349, 7.17], [6.122, 3.614, 0.46], [2.078, 3.86, 7.758], [2.516, 8.496, 7.611], [4.614, 4.638, 7.688], [0.109, 7.573, 6.744], [5.669, 4.941, 8.784], [4.215, 7.068, 0.597], [4.323, 7.004, 4.394], [1.279, 4.699, 8.745], [3.431, 4.147, 8.503], [5.193, 3.9, 4.066], [4.924, 0.914, 1.918], [8.546, 6.454, 0.478], [2.998, 1.207, 0.554]], "H": [[3.506, 1.473, 5.272], [0.791, 3.793, 3.806], [5.793, 1.522, 5.222], [1.212, 0.538, 2.384], [2.701, 5.118, 1.476], [6.245, 1.771, 3.909], [0.323, 3.133, 5.956], [3.59, 1.885, 3.724], [1.643, 6.013, 2.655], [4.763, 1.847, 7.767], [8.769, 5.204, 4.065], [5.823, 6.963, 7.54], [3.556, 8.507, 5.645], [4.331, 0.319, 4.241], [6.152, 6.56, 1.159], [6.533, 5.361, 8.265], [2.896, 8.099, 1.772], [8.588, 2.245, 2.251], [3.735, 3.331, 0.32], [3.857, 5.101, 4.729], [0.873, 1.154, 0.449], [8.653, 3.164, 8.167], [0.967, 2.312, 4.671], [2.296, 7.806, 3.034], [4.344, 5.577, 7.209], [4.019, 6.417, 5.251], [8.664, 6.855, 3.532], [4.198, 4.534, 2.052]]}}, "structure_relaxed_by_dft": {"cubic_cell_side_angstrom": 8.83, "positions_angstrom": {"C": [[2.077, 1.754, 6.716], [6.897, 5.059, 5.195], [1.662, 0.875, 3.33], [5.959, 7.981, 3.157], [1.566, 2.946, 1.438], [6.248, 3.665, 2.974], [7.131, 8.755, 3.473], [7.999, 0.871, 7.593], [3.763, 6.405, 3.025], [3.534, 0.319, 8.435], [6.243, 1.573, 1.912], [0.772, 4.0, 1.066], [0.046, 4.636, 1.998], [7.601, 3.393, 3.687], [7.828, 7.109, 5.896], [8.44, 8.415, 7.835], [7.806, 1.449, 6.242], [5.744, 4.986, 3.189], [1.106, 6.52, 7.182], [4.874, 8.479, 2.403], [8.755, 4.284, 3.412], [8.646, 0.596, 5.226], [7.844, 3.591, 7.492], [3.718, 4.096, 4.404], [7.039, 0.9, 0.903], [2.307, 7.161, 7.831], [7.805, 6.542, 2.881], [5.426, 7.944, 7.561], [4.619, 8.23, 8.633], [2.328, 3.137, 2.597], [3.653, 8.37, 4.558], [2.865, 1.831, 2.955], [8.183, 2.075, 3.268], [3.032, 2.216, 5.865], [2.306, 4.427, 6.415], [2.608, 5.255, 0.43], [1.511, 7.645, 4.825], [0.32, 5.679, 8.151], [3.795, 7.554, 2.008], [4.929, 3.663, 6.568], [7.489, 8.45, 1.154], [1.696, 1.872, 0.394], [1.797, 6.305, 4.793], [6.562, 7.877, 5.545], [5.803, 7.108, 4.342], [5.249, 6.003, 0.981], [3.632, 1.433, 1.726], [5.849, 3.99, 5.39], [7.674, 8.396, 4.764], [1.71, 5.603, 6.045], [8.095, 2.95, 6.162], [0.873, 8.516, 5.858], [1.855, 0.361, 6.685], [6.943, 1.308, 3.22], [7.29, 1.54, 8.564], [7.269, 7.812, 2.412], [7.252, 3.578, 5.123], [2.988, 6.547, 8.798], [8.084, 5.056, 7.299], [6.645, 2.82, 8.17], [6.63, 5.889, 3.923], [3.415, 3.574, 5.798], [8.197, 7.78, 0.199], [7.644, 5.706, 6.188], [2.35, 5.731, 3.416], [8.325, 5.861, 1.682], [5.853, 8.707, 6.509], [2.251, 8.43, 3.883], [6.119, 1.324, 6.242], [6.131, 3.033, 1.691], [1.774, 2.468, 7.844], [0.47, 1.486, 4.14], [2.639, 4.228, 3.42], [4.713, 5.432, 2.279], [5.528, 2.381, 7.196], [6.134, 3.612, 0.482], [2.091, 3.877, 7.764], [2.618, 8.52, 7.524], [4.615, 4.659, 7.715], [0.128, 7.616, 6.732], [5.681, 4.946, 8.801], [4.226, 7.07, 0.63], [4.301, 6.992, 4.385], [1.27, 4.712, 8.72], [3.418, 4.174, 8.524], [5.173, 3.906, 4.074], [4.931, 0.882, 1.921], [8.557, 6.449, 0.464], [2.985, 1.157, 0.573]], "H": [[3.626, 1.483, 5.365], [0.768, 3.741, 3.782], [5.734, 1.548, 5.254], [1.221, 0.576, 2.37], [2.669, 5.18, 1.489], [6.26, 1.682, 3.967], [0.311, 3.136, 5.933], [3.572, 1.902, 3.764], [1.615, 6.043, 2.676], [4.769, 1.887, 7.807], [8.778, 5.164, 4.03], [5.839, 6.94, 7.53], [3.558, 8.521, 5.626], [4.308, 0.323, 4.199], [6.148, 6.558, 1.186], [6.53, 5.383, 8.284], [2.886, 8.084, 1.78], [8.563, 2.185, 2.255], [3.722, 3.366, 0.352], [3.826, 5.104, 4.748], [0.852, 1.169, 0.452], [8.641, 3.272, 8.152], [0.939, 2.291, 4.698], [2.259, 7.8, 3.036], [4.358, 5.611, 7.24], [4.0, 6.429, 5.266], [8.667, 6.751, 3.52], [4.167, 4.528, 2.033]]}}, "run_times": ["melt and quenches on learned NEPs in LAMMPS, and an anneal on PET-MAD-S 1.6, 6 runs (117 to 123 atoms): 5,753 to 7,271 s each on 4 vCPUs (AMD EPYC).", "r²SCAN+rVV10 relaxation in VASP, 6 runs (117 to 123 atoms): 245 to 1,167 s each on 16 vCPUs (AMD EPYC).", "r²SCAN response to a field in VASP, 4 runs (117 atoms): 680 to 1,398 s each on 16 vCPUs (AMD EPYC, Intel Xeon).", "r²SCAN+rVV10 force constants in VASP, 4 runs (117 atoms): 346 to 723 s each on 16 vCPUs (AMD EPYC).", "r²SCAN+rVV10 elastic constants in VASP, 6 runs (117 to 123 atoms): 451 to 778 s each on 16 vCPUs (AMD EPYC, Intel Xeon).", "HSE06 levels in VASP, 4 runs (117 atoms): 43 to 87 s each on 16 vCPUs (AMD EPYC, Intel Xeon).", "r²SCAN optical spectrum in VASP, 4 runs (117 atoms): 279 to 409 s each on 16 vCPUs (AMD EPYC)."]}